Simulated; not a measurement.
{"material": "amorphous SiO₂/largely crystalline HfO₂ with an oxide layer of 75% La and 25% Hg", "family": "dipole layers between amorphous silica and largely crystalline hafnia", "design": {"dopant": "La", "codopant": "Hg", "share": 25}, "added_cations_1e14_per_cm2": {"Hg": 1.81, "La": 5.44}, "method": "Learned potentials made this structure. NEP89 quenched the two films, and PET-MAD relaxed them, and then, with every mass set to 25 u, melted the middle of the stack at 5000 K, held it at 3200 K for 4.5 ps, cooled it to 1400 K in 9 ps and then to 100 K, and relaxed it. r²SCAN at 500 eV (PAW, Γ point, dipole correction) then relaxed it for up to 12 steps, towards 0.12 eV/Å. Atoms tagged 0 stayed where the potentials put them, and those tagged 2 moved as one body. The undoped stacks' and crystalline oxides' values were calculated beforehand in the DFT code, with the same PAW files. A threshold shift is the vacuum step of a blank, which is the same stack with a layer of HfO₂, less this stack's.", "check_against_measurements": "This method missed its check: for six elements, differences between mean shifts were 0.32 V off, where 0.25 was allowed and predicting no change gives 0.44. That supports a large change's direction, and not its size. The other quantities are unchecked. No measured shift was compared for Hg.", "limits": "There is no silicon channel, gate metal or fixed charge, and the layer was put at the interface by hand. The potentials have no explicit long-range electrostatics. PET-MAD's energies favour large dipoles more than r²SCAN's do, so it probably exaggerates differences between layers. The slab's free faces can set its gap. The melt's height is fixed by an assumed volume for each oxide, which the added thickness mostly repeats.", "note": "This is one small glass. Its step scatters from glass to glass by 0.6 to 1.2 V, depending on the layer, so only the mean of many is a prediction. A state's shares are as the DFT code divides it among the atoms, and another division would give other shares.", "zero_of_the_shifts": "The blank only adds HfO₂ to HfO₂, which should shift nothing, yet its vacuum step lies 0.26 ± 0.05 V from that of the stack with no layer, for an unknown cause. So the zero of these shifts is unsure by about that much, and those from the blank were mostly more negative than the measured ones.", "threshold_shift_of_all_cells_V": {"mean": -0.756, "standard_error": 0.068, "cells": 102, "mean_from_the_stack_with_no_layer": -0.483}, "r2SCAN": {"vacuum_step_hafnia_less_silica_eV": -0.796, "slab_gap_eV": 3.005, "highest_filled_state_shares": {"Si": 0.0, "O": 0.91, "Hf": 0.02, "La": 0.04, "Hg": 0.03}, "lowest_empty_state_shares": {"Si": 0.04, "O": 0.55, "Hf": 0.02, "La": 0.05, "Hg": 0.34}, "threshold_shift_V": -1.606, "largest_force_left_eV_per_angstrom": 0.077, "dopants": {"Hg": {"effective_coordination_number": 2.61, "oxygen_bond_angstrom": 2.086, "share_of_its_oxygens_on_Si": 0.33, "share_of_its_oxygens_on_Hf": 0.5}, "La": {"effective_coordination_number": 5.02, "oxygen_bond_angstrom": 2.431, "share_of_its_oxygens_on_Si": 0.3, "share_of_its_oxygens_on_Hf": 0.73}}, "Si_O_Si_bridges": 43, "oxygens_on_one_Si": 10, "O_O_bonds": 0}, "structure_from_the_learned_potentials": {"cell_angstrom": [10.5, 10.5, 29.0], "elements": "Si O O O O O Si Si Si O O Si O O O O Si O Si O O Si Si O O O Si O O Si O O Si Si O Si O Si O O Si Si Si O O O O O Si O O O O O O O O O Si O O O Si O Si O Si O O O Si O Hf Hf Hf O O O O O O O O O O O O Hf Hf Hf O O Hf Hf Hf O Hf Hf O Hf Hf O O O O O Hf O O O Hf Hf O Hf O O O Hf O Hf O O O O O O O O Hf O O O O O O Hf Hf Hf O Hf O O O O La La O Hg O La O Hg La O La O O O O La O O O", "tags": "1110001011101001010110000001010001111000110010010101001010110110100101012222112221122111111211222121212111221111211122122111122222122121222111221111111111111111111", "positions_angstrom": [[9.954, 5.44, 12.744], [9.289, 5.023, 9.563], [4.182, 0.03, 9.527], [1.648, 9.165, 5.439], [3.771, 7.743, 5.061], [7.476, 1.032, 5.702], [0.193, 2.726, 12.317], [8.667, 5.42, 8.115], [7.493, 5.804, 15.636], [9.59, 3.811, 12.921], [6.336, 3.76, 10.853], [5.131, 8.196, 5.848], [10.262, 1.166, 12.442], [7.151, 5.95, 7.995], [3.136, 3.356, 7.004], [5.178, 7.479, 11.813], [9.757, 3.975, 6.093], [7.423, 4.345, 14.801], [4.71, 3.02, 6.976], [0.216, 3.042, 10.729], [1.561, 4.449, 9.133], [0.182, 9.459, 6.055], [2.316, 7.725, 5.757], [6.136, 0.165, 7.724], [9.752, 8.157, 5.718], [8.655, 4.036, 7.281], [6.038, 0.501, 6.164], [2.251, 0.519, 11.398], [9.465, 2.635, 5.287], [0.244, 4.548, 10.099], [4.958, 1.707, 6.038], [1.26, 6.576, 5.338], [10.224, 6.617, 5.903], [3.816, 0.551, 11.033], [0.424, 5.505, 11.407], [5.594, 2.59, 10.082], [8.527, 6.258, 12.513], [5.891, 5.716, 7.006], [1.317, 1.88, 8.306], [0.708, 3.971, 6.81], [5.812, 10.46, 9.255], [3.645, 6.999, 11.331], [0.189, 0.71, 8.464], [9.818, 6.382, 7.474], [4.801, 10.111, 11.995], [0.458, 9.828, 7.631], [9.933, 0.17, 5.339], [6.49, 1.221, 10.044], [9.016, 1.282, 6.055], [6.226, 5.652, 16.63], [6.062, 6.858, 5.832], [0.01, 0.282, 9.999], [9.345, 1.273, 7.676], [4.539, 5.926, 7.898], [3.513, 7.476, 9.769], [2.402, 7.455, 7.367], [7.225, 8.766, 12.551], [9.585, 5.311, 5.164], [0.659, 0.097, 11.468], [4.014, 5.388, 11.438], [4.741, 8.423, 7.419], [6.39, 1.762, 15.724], [8.101, 7.671, 13.41], [5.104, 2.772, 8.521], [5.898, 8.93, 11.622], [5.697, 9.625, 5.342], [1.774, 3.389, 7.875], [7.05, 6.94, 14.445], [5.662, 4.224, 6.406], [0.643, 7.9, 17.792], [3.788, 7.325, 8.174], [6.341, 9.143, 10.064], [4.384, 4.568, 23.499], [7.884, 9.82, 23.517], [6.134, 1.903, 22.402], [7.884, 0.788, 22.125], [2.566, 7.113, 20.313], [2.447, 2.046, 20.308], [6.136, 8.526, 23.887], [4.385, 3.315, 21.914], [7.888, 8.57, 21.932], [3.954, 9.942, 16.193], [2.004, 4.104, 15.832], [6.132, 5.715, 23.932], [6.131, 0.469, 23.938], [1.359, 10.394, 17.515], [6.461, 7.049, 20.205], [0.806, 0.664, 19.362], [4.313, 2.866, 19.477], [4.278, 9.733, 19.962], [8.14, 8.719, 17.801], [4.384, 0.787, 22.117], [2.546, 8.7, 16.772], [9.407, 2.723, 17.86], [4.384, 9.822, 23.514], [0.884, 0.789, 22.118], [0.884, 4.569, 23.505], [1.051, 3.69, 19.878], [4.387, 8.567, 21.931], [0.976, 8.054, 13.722], [7.883, 4.568, 23.503], [4.207, 8.426, 18.49], [2.634, 0.472, 23.935], [0.351, 6.046, 13.914], [6.075, 2.469, 20.303], [1.56, 2.808, 13.167], [2.636, 7.158, 22.412], [9.631, 3.276, 23.878], [9.989, 2.143, 20.19], [9.892, 2.781, 15.976], [3.922, 6.312, 19.026], [0.779, 8.108, 19.804], [9.637, 8.528, 23.888], [7.854, 8.517, 19.761], [8.91, 6.114, 16.247], [10.059, 4.524, 18.772], [7.885, 6.043, 22.119], [9.634, 1.906, 22.406], [6.338, 9.796, 19.7], [9.636, 7.159, 22.413], [2.636, 5.716, 23.932], [5.238, 4.755, 19.138], [4.367, 0.84, 18.851], [9.55, 7.142, 20.307], [2.925, 6.534, 17.392], [2.636, 3.276, 23.87], [0.88, 3.316, 21.921], [9.635, 0.471, 23.939], [2.634, 1.905, 22.401], [7.884, 3.316, 21.917], [2.76, 4.572, 19.475], [9.634, 5.716, 23.933], [0.886, 6.041, 22.118], [4.278, 2.964, 17.368], [0.885, 8.566, 21.931], [9.807, 9.571, 16.906], [0.884, 9.823, 23.513], [6.135, 7.158, 22.411], [6.133, 3.274, 23.872], [5.885, 3.6, 16.389], [4.807, 4.138, 14.525], [2.184, 9.755, 19.969], [4.386, 6.041, 22.114], [2.634, 8.528, 23.885], [8.401, 1.774, 14.616], [0.606, 5.628, 16.614], [9.977, 9.648, 19.791], [3.618, 5.748, 15.019], [9.494, 0.765, 17.96], [6.021, 10.32, 17.14], [2.529, 7.446, 12.346], [2.812, 4.11, 12.362], [7.348, 4.622, 19.854], [0.541, 9.187, 12.12], [6.166, 4.994, 12.733], [7.49, 3.335, 17.767], [8.494, 10.362, 15.643], [4.276, 2.134, 11.04], [2.463, 7.438, 15.096], [2.315, 2.037, 16.231], [1.106, 2.487, 18.201], [9.424, 8.251, 13.983], [0.882, 9.231, 15.384]]}, "structure_after_r2SCAN": {"cell_angstrom": [10.5, 10.5, 29.0], "elements": "Si O O O O O Si Si Si O O Si O O O O Si O Si O O Si Si O O O Si O O Si O O Si Si O Si O Si O O Si Si Si O O O O O Si O O O O O O O O O Si O O O Si O Si O Si O O O Si O Hf Hf Hf O O O O O O O O O O O O Hf Hf Hf O O Hf Hf Hf O Hf Hf O Hf Hf O O O O O Hf O O O Hf Hf O Hf O O O Hf O Hf O O O O O O O O Hf O O O O O O Hf Hf Hf O Hf O O O O La La O Hg O La O Hg La O La O O O O La O O O", "tags": "1110001011101001010110000001010001111000110010010101001010110110100101012222112221122111111211222121212111221111211122122111122222122121222111221111111111111111111", "positions_angstrom": [[10.047, 5.625, 12.653], [9.32, 5.01, 9.545], [4.153, 0.053, 9.525], [1.648, 9.165, 5.439], [3.771, 7.743, 5.061], [7.476, 1.032, 5.702], [0.265, 2.825, 12.323], [8.667, 5.42, 8.115], [7.462, 5.921, 15.48], [9.716, 3.998, 12.856], [6.276, 3.806, 10.839], [5.131, 8.196, 5.848], [10.218, 1.296, 12.391], [7.151, 5.95, 7.995], [3.136, 3.356, 7.004], [5.173, 7.586, 11.807], [9.757, 3.975, 6.093], [7.363, 4.509, 14.584], [4.71, 3.02, 6.976], [0.362, 3.145, 10.744], [1.606, 4.501, 9.078], [0.182, 9.459, 6.055], [2.316, 7.725, 5.757], [6.136, 0.165, 7.724], [9.752, 8.157, 5.718], [8.655, 4.036, 7.281], [6.038, 0.501, 6.164], [2.2, 0.479, 11.411], [9.465, 2.635, 5.287], [0.315, 4.628, 10.072], [4.958, 1.707, 6.038], [1.26, 6.576, 5.338], [10.224, 6.617, 5.903], [3.767, 0.579, 11.031], [0.494, 5.672, 11.302], [5.537, 2.621, 10.097], [8.644, 6.484, 12.448], [5.891, 5.716, 7.006], [1.317, 1.88, 8.306], [0.708, 3.971, 6.81], [5.785, 10.501, 9.259], [3.609, 7.149, 11.342], [0.189, 0.71, 8.464], [9.818, 6.382, 7.474], [4.814, 10.198, 11.99], [0.458, 9.828, 7.631], [9.933, 0.17, 5.339], [6.447, 1.26, 10.065], [9.016, 1.282, 6.055], [6.194, 5.796, 16.47], [6.062, 6.858, 5.832], [-0.052, 0.354, 9.985], [9.345, 1.273, 7.676], [4.539, 5.926, 7.898], [3.533, 7.522, 9.75], [2.402, 7.455, 7.367], [7.278, 8.902, 12.506], [9.585, 5.311, 5.164], [0.572, 0.171, 11.457], [3.88, 5.544, 11.536], [4.741, 8.423, 7.419], [6.188, 2.001, 15.385], [8.152, 7.828, 13.4], [5.104, 2.772, 8.521], [5.919, 9.024, 11.621], [5.697, 9.625, 5.342], [1.774, 3.389, 7.875], [7.024, 7.081, 14.325], [5.662, 4.224, 6.406], [0.537, 8.128, 17.502], [3.788, 7.325, 8.174], [6.335, 9.189, 10.049], [4.144, 4.771, 23.214], [7.645, 10.024, 23.232], [5.894, 2.107, 22.117], [7.644, 0.992, 21.84], [2.342, 7.339, 20.032], [2.206, 2.253, 20.039], [5.896, 8.729, 23.601], [4.146, 3.518, 21.629], [7.648, 8.773, 21.647], [3.727, 10.392, 16.008], [2.014, 4.274, 15.528], [5.892, 5.918, 23.647], [5.891, 0.672, 23.653], [1.202, 10.632, 17.312], [6.178, 7.241, 19.886], [0.58, 0.871, 19.135], [4.098, 3.064, 19.236], [4.039, 9.925, 19.743], [7.977, 8.96, 17.51], [4.144, 0.991, 21.832], [2.444, 9.008, 16.633], [9.253, 2.901, 17.56], [4.144, 10.025, 23.229], [0.644, 0.992, 21.833], [0.644, 4.772, 23.219], [0.848, 3.896, 19.62], [4.147, 8.77, 21.646], [0.964, 8.287, 13.66], [7.643, 4.771, 23.218], [3.974, 8.686, 18.206], [2.394, 0.675, 23.65], [0.45, 6.242, 13.808], [5.856, 2.648, 20.031], [1.603, 2.738, 13.211], [2.396, 7.361, 22.126], [9.391, 3.479, 23.592], [9.76, 2.348, 19.916], [9.765, 2.96, 15.693], [3.79, 6.511, 18.847], [0.548, 8.306, 19.526], [9.397, 8.731, 23.603], [7.644, 8.733, 19.452], [8.881, 6.183, 16.086], [9.846, 4.707, 18.527], [7.645, 6.246, 21.834], [9.394, 2.11, 22.121], [6.118, 9.991, 19.428], [9.396, 7.362, 22.127], [2.396, 5.92, 23.647], [5.05, 4.907, 18.819], [4.12, 1.038, 18.676], [9.31, 7.335, 20.014], [2.853, 6.672, 17.189], [2.396, 3.479, 23.585], [0.64, 3.519, 21.635], [9.396, 0.674, 23.654], [2.394, 2.108, 22.116], [7.644, 3.519, 21.632], [2.568, 4.793, 19.26], [9.394, 5.919, 23.647], [0.646, 6.244, 21.833], [4.154, 3.036, 17.117], [0.645, 8.77, 21.645], [9.644, 9.791, 16.559], [0.644, 10.026, 23.228], [5.895, 7.362, 22.126], [5.893, 3.477, 23.586], [5.716, 3.779, 16.175], [4.748, 4.437, 14.321], [1.959, 9.956, 19.734], [4.146, 6.244, 21.828], [2.394, 8.732, 23.599], [8.206, 2.041, 14.291], [0.6, 5.724, 16.433], [9.749, 9.84, 19.542], [3.608, 6.05, 14.98], [9.339, 0.944, 17.675], [5.792, 10.734, 16.986], [2.514, 7.793, 12.258], [2.815, 4.227, 12.626], [7.18, 4.816, 19.556], [0.28, 9.256, 12.041], [6.142, 5.243, 12.585], [7.304, 3.417, 17.52], [8.385, 10.648, 15.317], [4.2, 2.166, 11.012], [2.473, 7.776, 14.982], [2.13, 2.092, 15.946], [0.909, 2.71, 17.937], [9.402, 8.361, 14.178], [0.885, 9.654, 15.124]]}, "run_times": ["melt and quench of 2 cells with the learned potential PET-MAD, 64 runs (163 atoms): 2,840 to 6,545 s each on 4 vCPUs (AMD EPYC, Intel Xeon).", "r²SCAN relaxation, 112 runs (163 atoms): 130 to 1,193 s each on 16 vCPUs (AMD EPYC, Intel Xeon).", "HSE06 single point, 4 runs (163 atoms): 837 to 1,008 s each on 16 vCPUs (Intel Xeon)."]}